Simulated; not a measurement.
{"title": "PH₃(g) → PH₂* + H*, at an atom of a step's edge and the lower terrace's nearest (bare Si and bare C) on otherwise H-covered 4H-SiC(000-1) with bilayer steps", "sort": "dissociative adsorption", "process": "epitaxy on 4H-SiC from the vapour, or its doping, pretreatment or contamination", "equation": "PH₃(g) → PH₂* + H*", "surface": "H-covered 4H-SiC(000-1) with bilayer steps: the face that ends in C, with a strip of the top bilayer, four zigzag chains wide, that runs along ⟨11-20⟩ and repeats every eight. The slab is two atomic layers thinner between the strips. The site is at the edge that ends in atoms with one dangling bond each. At the other edge, a top atom of Si is bonded to the lower terrace, and one of C bears two H. The terraces are far narrower than an off-axis wafer's, and only one of the polytype's two sorts of bilayer is on top. Each dangling bond bears H, except at the reacting site. The site is an atom of a step's edge and the lower terrace's nearest (Si and C), which are bare. What it costs to uncover a site isn't counted. In the equation, * marks a group on the surface.", "molecules": ["phosphine"], "series": [{"series": "dissociative adsorption, as the reaction changes (crystal: 4H-SiC; face: (000-1) with bilayer steps; cover of the other sites: H; at an atom of a step's edge and the lower terrace's nearest (bare Si and bare C))", "what_changes": "the reaction", "here": "PH₃(g) → PH₂* + H*"}, {"series": "dissociative adsorption, as the face changes (reaction: PH₃(g) → PH₂* + H*; crystal: 4H-SiC; cover of the other sites: H; site: an atom of a step's edge and the lower terrace's nearest)", "what_changes": "the face", "here": "(000-1) with bilayer steps, at an atom of a step's edge and the lower terrace's nearest (bare Si and bare C)"}, {"series": "dissociative adsorption, as the site changes (reaction: PH₃(g) → PH₂* + H*; crystal: 4H-SiC; face: (000-1) with bilayer steps; cover of the other sites: H)", "what_changes": "the site", "here": "at an atom of a step's edge and the lower terrace's nearest (bare Si and bare C)"}], "method": {"slab": "The slab has 6 atomic layers, and was built at the bulk's r²SCAN+rVV10 lattice constants. Its lowest two layers are held, as is the underside's ending of H. The top's reconstruction and cover were chosen, and weren't tested against others. For this record DFT relaxed all but the 96 held atoms of the slab's 230 (Si₈₀C₈₀H₇₀), in a periodic cell of 12.30 by 21.30 Å at 90° (2.62 nm²) that is 22.5 Å high.", "dft": "Plane-wave PAW DFT in our DFT code, with a cutoff of 510 eV (around which the plane waves fade out), the single k-point (0.25, 0.25), Gaussian smearing of 0.02 eV and a dipole correction. Each gas is one molecule in a box, at the same cutoff. Structures were converged on r²SCAN+rVV10's own forces, to 0.03 eV/Å unless a doubt says otherwise, by our optimiser, in which a learned potential only chooses the next point. Each energy is then a single point with a search for lower electronic states, magnetic ones included. The values in HSE06-D3(BJ), rev-vdW-DF2 and RPBE are such single points on r²SCAN+rVV10's structures, and not those methods' own minima or saddles. RPBE has no dispersion term, so can put a state that dispersion binds, as it does a large adsorbed molecule, far too high.", "search": "Paths were searched with the potential PET-MAD (PET-MAD-S 1.6, learned from r²SCAN without spin), with D3(BJ) added. From 2 choices of reacting atoms it relaxed 99 poses with the bonds half made, tried to climb from 8 of them to saddles, and drove the bonds from 10 other starts, and found 13 paths, repeats included. The choices were of these sorts: PH₂ goes to the Si atom and H to the C atom; PH₂ goes to the C atom and H to the Si atom. DFT puts this surface lowest with opposed spins on its two bare atoms, but the potential knows no spin and searched on the closed shell's structure, so a radical's route could have been missed. 4 of the lowest paths were then tried in DFT. The record gives one that runs downhill from the gas if there is one, and otherwise the lowest, preferring those without side reactions. Each saddle has a negative curvature in DFT, and was followed down on both sides. A lower path, or another reaction altogether, may exist. Any barrier between the gas and the path's start wasn't searched for in DFT.", "zero_point_terms": "They are harmonic, from the vibrations of 14 atoms at and around the reacting bonds, with all the others held. Each is for r²SCAN+rVV10's own states, and needn't suit a method whose value is between others."}, "known_errors": ["This sort of step missed our check against measurements. Against 3 measured activation energies of hydrides' and HCl's sticking on Si(001) and Ge(001), with zero-point terms added and the lowest of our mechanisms for each, r²SCAN+rVV10 was off by 0.33 eV on average (98% of their mean size), and too low in each. On the same structures the error was 0.26 eV (77%) in HSE06-D3(BJ), 0.21 eV (62%) in rev-vdW-DF2, 0.19 eV (57%) in RPBE. An apparent activation energy of sticking is only a rough measure of the saddle's energy from the gas.", "In 94 random steps of this kind, a second search with two to four times the tries found a path more than 0.1 eV lower, or one with no barrier, in 6, where barriers averaged 1.0 eV. Six slower ones hadn't ended, and neither search can find a mechanism that wasn't among its routes.", "On our structures, mostly of non-metals, VASP's single points repeated 133 of r²SCAN+rVV10's barriers to 0.008 eV on average (1% of their mean size), and 159 reaction energies to 0.012 eV (1%). A finer k-mesh moved such values by under 0.01 eV on average (under 1%), and by 0.17 eV at most.", "Energies are electronic ones, extrapolated to no smearing, with no zero-point, thermal or entropy terms and no spin–orbit coupling. They hold for this slab and coverage, and the slab's size wasn't varied for this case."], "reacting_bonds": {"site_and_mechanism": "PH₂ goes to the Si atom and H to the C atom", "bonds_to_form": ["P231–Si19", "H232–C42"], "bonds_to_break": ["P231–H232"]}, "outcome": "One saddle was found on the path.", "values": [{"quantity": "barrier", "definition": "The energy of the saddle less that of the path's start.", "eV": {"r²SCAN+rVV10": 0.19, "HSE06-D3(BJ)": 0.21, "rev-vdW-DF2": 0.2, "RPBE": 0.18}, "agreement": "The slab's 3 methods with dispersion span 0.02 eV, or 11% of r²SCAN+rVV10's value.", "zero_point_term_to_add_eV": {"r²SCAN+rVV10": -0.05}}, {"quantity": "saddle's energy from the gas", "definition": "The energy of the saddle less that of the reactants apart. It's negative where the saddle lies below the gas's level.", "eV": {"r²SCAN+rVV10": -1.11, "HSE06-D3(BJ)": -1.46, "rev-vdW-DF2": -1.14, "RPBE": -0.49}, "agreement": "The slab's 3 methods with dispersion agree on the sign, and span 0.35 eV, or 32% of r²SCAN+rVV10's value. RPBE, without dispersion, has the same sign as r²SCAN+rVV10.", "zero_point_term_to_add_eV": {"r²SCAN+rVV10": 0.08}}, {"quantity": "reverse barrier", "definition": "The energy of the saddle less that of the path's end.", "eV": {"r²SCAN+rVV10": 2.51, "HSE06-D3(BJ)": 2.53, "rev-vdW-DF2": 2.42, "RPBE": 2.45}, "agreement": "The slab's 3 methods with dispersion span 0.11 eV, or 4% of r²SCAN+rVV10's value.", "zero_point_term_to_add_eV": {"r²SCAN+rVV10": -0.09}}, {"quantity": "adsorption energy", "definition": "The energy of the path's start less that of the reactants apart. It's negative where the gas binds. In that state Si19–P231 formed already, though none of the step's bonds has parted. Only places near the reacting sites were searched.", "eV": {"r²SCAN+rVV10": -1.3, "HSE06-D3(BJ)": -1.66, "rev-vdW-DF2": -1.34, "RPBE": -0.66}, "agreement": "The slab's 3 methods with dispersion agree on the sign, and span 0.36 eV, or 28% of r²SCAN+rVV10's value. RPBE, without dispersion, has the same sign as r²SCAN+rVV10.", "zero_point_term_to_add_eV": {"r²SCAN+rVV10": 0.13}}, {"quantity": "reaction energy", "definition": "The energy of the path's end less that of the reactants apart. It's negative where the step releases energy. The product is the minimum in which this path ends, and may not be the lowest.", "eV": {"r²SCAN+rVV10": -3.62, "HSE06-D3(BJ)": -3.99, "rev-vdW-DF2": -3.56, "RPBE": -2.93}, "agreement": "The slab's 3 methods with dispersion agree on the sign, and span 0.43 eV, or 12% of r²SCAN+rVV10's value. RPBE, without dispersion, has the same sign as r²SCAN+rVV10.", "zero_point_term_to_add_eV": {"r²SCAN+rVV10": 0.17}}], "rate_constants": {"about": "log₁₀ of rates in s⁻¹ over one saddle at one site, by harmonic transition-state theory. Each takes its method's energies, and r²SCAN+rVV10's quantum vibrations of the atoms that the zero-point terms cover, with those under 50 cm⁻¹ raised to that. The spread is that of the methods with dispersion. It isn't the whole error, since tunnelling, other paths, anharmonic motion and the other atoms' entropy are left out. None is given where a barrier is too low for the theory, or from a molecule that the method binds by under 3kT. They haven't been checked against measurements, and aren't rates of growth or etching.", "tables": [{"of": "Backwards from the path's end over the saddle.", "rates": [{"celsius": 1100, "log10_per_second": {"r²SCAN+rVV10": 4.3, "HSE06-D3(BJ)": 4.2, "rev-vdW-DF2": 4.6, "RPBE": 4.5}, "spread_in_decades": 0.4}, {"celsius": 1350, "log10_per_second": {"r²SCAN+rVV10": 5.7, "HSE06-D3(BJ)": 5.6, "rev-vdW-DF2": 6.0, "RPBE": 5.9}, "spread_in_decades": 0.4}, {"celsius": 1600, "log10_per_second": {"r²SCAN+rVV10": 6.7, "HSE06-D3(BJ)": 6.6, "rev-vdW-DF2": 6.9, "RPBE": 6.9}, "spread_in_decades": 0.3}]}]}, "notes": ["In the potential, 5 of the 13 paths that were found reached the product with no saddle."], "states": {"about": "All of these are r²SCAN+rVV10's, unless a key names another method. An atom's number is its place in the cell, and a bonded neighbour is any atom within about 1.3 times the sum of the covalent radii, which at a saddle can be a mere contact. Energies count from the surface before the step, with any arriving gas far away. An imaginary wavenumber is from DFT's curvature along a direction that the optimiser's model gave, so its size is a lower limit. Stiff vibrations are the harmonic ones above 1300 cm⁻¹, of the atoms around the reacting bonds alone. Atoms' moments are Hirshfeld's. A slab's gap and edges are those of the whole thin slab at its k-points, surface states and underside included, so they aren't the material's own. Those points omit Γ, so they can overstate even the slab's gap, and serve only to compare states. Where a molecule has no bound empty level, its LUMO is a state of its box. The dipole is the whole cell's, and is positive where its positive end is on top.", "in_order": [{"state": "the surface before the step", "is": "a minimum", "stiff_vibrations_per_cm": [3015, 3017], "bonded_neighbours_Å": {"Si19": "C2 1.87, C47 1.87, C3 1.87", "C42": "Si75 1.83, Si74 1.84, Si70 1.84"}, "bader_charges_e": {"Si19": 2.2, "C42": -2.34}, "moments_muB": {"cell": 0.0, "C42": -0.54, "Si19": 0.52}, "gap_eV": {"r²SCAN+rVV10": 0.94, "HSE06-D3(BJ)": 1.42}, "band_edges_from_the_vacuum_eV": {"r²SCAN+rVV10": {"highest_filled": -3.8, "lowest_empty": -2.86}, "HSE06-D3(BJ)": {"highest_filled": -4.03, "lowest_empty": -2.61}}, "dipole_e_Å": 2.48}, {"state": "the arriving gas", "is": "a molecule of PH₃", "lengths_Å": {"P231–H232": 1.42}, "stiff_vibrations_per_cm": [2395, 2403, 2405], "bonded_neighbours_Å": {"P231": "H232 1.42, H233 1.42, H234 1.42", "H232": "P231 1.42"}, "bader_charges_e": {"P231": 1.52, "H232": -0.51}, "homo_lumo_gap_eV": {"r²SCAN+rVV10": 6.77, "HSE06-D3(BJ)": 6.92}}, {"state": "the path's start", "is": "a minimum", "energy_eV": -1.3, "lengths_Å": {"P231–Si19": 2.38, "H232–C42": 2.93, "P231–H232": 1.4}, "stiff_vibrations_per_cm": [2160, 2493, 2525, 3011, 3014], "bonded_neighbours_Å": {"Si19": "C47 1.83, C2 1.86, C3 1.86, P231 2.38", "C42": "Si75 1.82, Si74 1.84, Si70 1.85", "P231": "H232 1.40, H234 1.40, H233 1.45, Si19 2.38", "H232": "P231 1.40"}, "bader_charges_e": {"Si19": 2.77, "C42": -2.68, "P231": 1.45, "H232": -0.49, "sum over the atoms from the gas": -0.09}, "gap_eV": {"r²SCAN+rVV10": 2.8, "HSE06-D3(BJ)": 3.32}, "dipole_e_Å": 2.79}, {"state": "the saddle", "is": "a saddle", "energy_eV": -1.11, "lengths_Å": {"P231–Si19": 2.36, "H232–C42": 2.34, "P231–H232": 1.41}, "angles_deg": {"H232–P231–Si19": 111, "P231–H232–C42": 112}, "imaginary_wavenumber_per_cm": 507, "stiff_vibrations_per_cm": [2320, 2393, 2498, 3007, 3011], "bonded_neighbours_Å": {"Si19": "C47 1.83, C2 1.85, C3 1.85, P231 2.36", "C42": "Si75 1.81, Si74 1.82, Si70 1.82", "P231": "H234 1.40, H232 1.41, H233 1.42, Si19 2.36", "H232": "P231 1.41"}, "bader_charges_e": {"Si19": 2.8, "C42": -2.76, "P231": 1.38, "H232": -0.39, "sum over the atoms from the gas": -0.02}, "gap_eV": {"r²SCAN+rVV10": 2.54, "HSE06-D3(BJ)": 3.09}, "dipole_e_Å": 2.99}, {"state": "the path's end", "is": "a minimum", "energy_eV": -3.62, "lengths_Å": {"P231–Si19": 2.31, "H232–C42": 1.1, "P231–H232": 2.59}, "stiff_vibrations_per_cm": [2363, 2385, 3006, 3009, 3015], "bonded_neighbours_Å": {"Si19": "C3 1.87, C2 1.87, C47 1.90, P231 2.31", "C42": "H232 1.10, Si74 1.86, Si70 1.86, Si75 1.87", "P231": "H234 1.42, H233 1.42, Si19 2.31", "H232": "C42 1.10"}, "bader_charges_e": {"Si19": 2.71, "C42": -2.23, "P231": 0.42, "H232": 0.03, "sum over the atoms from the gas": -0.55}, "gap_eV": {"r²SCAN+rVV10": 3.28, "HSE06-D3(BJ)": 3.89}, "dipole_e_Å": 2.43}]}, "structures": {"about": "Positions in Å of the reacting groups and the atoms that hold them, with the vacuum along +z. The slab is periodic in its plane, so two bonded atoms may be printed a cell apart. The minima and saddles are r²SCAN+rVV10's.", "the path's start": "C2 4.58 9.70 13.12; C3 7.64 9.66 13.12; Si19 6.10 8.89 12.43; C42 4.64 6.24 10.67; C47 6.14 8.88 10.60; Si70 4.62 4.50 10.05; Si74 3.13 7.08 10.04; Si75 6.11 7.07 10.00; P231 5.69 6.66 13.16; H232 4.40 6.34 13.58; H233 6.26 6.75 14.48; H234 6.32 5.46 12.82", "the saddle": "C2 4.59 9.73 13.13; C3 7.67 9.71 13.13; Si19 6.13 8.95 12.46; C42 4.62 6.22 10.64; C47 6.15 8.87 10.63; Si70 4.61 4.50 10.04; Si74 3.13 7.07 10.03; Si75 6.10 7.06 10.01; P231 5.84 6.84 13.48; H232 4.69 6.19 12.98; H233 5.81 7.03 14.88; H234 6.84 5.85 13.39", "the path's end": "C2 4.61 9.75 13.12; C3 7.70 9.74 13.13; Si19 6.15 8.87 12.56; C42 4.60 6.21 10.57; C47 6.15 8.86 10.66; Si70 4.61 4.44 10.00; Si74 3.07 7.10 10.00; Si75 6.15 7.10 10.00; P231 6.03 6.86 13.70; H232 4.59 6.18 11.67; H233 5.85 7.60 14.91; H234 7.43 6.74 13.92"}, "run_times": ["relaxations with the learned potential PET-MAD and D3(BJ) (230 atoms): 41 s on 8 vCPUs (Intel Xeon).", "r²SCAN+rVV10 relaxation in our DFT code, with the learned potential PET-MAD choosing the steps, 5 runs (230 to 234 atoms): 83 to 583 s each on 16 vCPUs (AMD EPYC, Intel Xeon).", "r²SCAN+rVV10 single point in our DFT code, with a search for lower electronic states, 8 runs (230 to 234 atoms): 150 to 317 s each on 16 vCPUs (AMD EPYC, Intel Xeon).", "search for the step's paths with the learned potential PET-MAD and D3(BJ) (234 atoms): 1,711 s on 16 vCPUs (AMD EPYC).", "r²SCAN+rVV10 relaxation of a molecule in our DFT code, with the learned potential PET-MAD choosing the steps, 2 runs (4 atoms): 12 to 22 s each on 8 vCPUs (AMD EPYC).", "r²SCAN+rVV10 single point of a molecule in our DFT code, with a search for lower electronic states (4 atoms): 16 s on 8 vCPUs (AMD EPYC).", "r²SCAN+rVV10 search for saddles and their ends in our DFT code, with the learned potential PET-MAD choosing the steps (234 atoms): 6,896 s on 16 vCPUs (Intel Xeon).", "rev-vdW-DF2 single point of a molecule in our DFT code, with a search for lower electronic states (4 atoms): 9 s on 8 vCPUs (AMD EPYC).", "RPBE single point of a molecule in our DFT code, with a search for lower electronic states (4 atoms): 6 s on 8 vCPUs (AMD EPYC).", "HSE06-D3(BJ) single point of a molecule in our DFT code, with a search for lower electronic states (4 atoms): 10 s on 8 vCPUs (AMD EPYC).", "rev-vdW-DF2 single point in our DFT code, with a search for lower electronic states (230 atoms): 213 s on 16 vCPUs (AMD EPYC).", "RPBE single point in our DFT code, with a search for lower electronic states (230 atoms): 167 s on 16 vCPUs (AMD EPYC).", "HSE06-D3(BJ) single point in our DFT code, with a search for lower electronic states (230 atoms): 27 s on one H200.", "rev-vdW-DF2 single points on 3 structures in our DFT code, with a search for lower electronic states (234 atoms): 393 s on 16 vCPUs (AMD EPYC).", "RPBE single points on 3 structures in our DFT code, with a search for lower electronic states (234 atoms): 373 s on 16 vCPUs (AMD EPYC).", "HSE06-D3(BJ) single points on 3 structures in our DFT code, with a search for lower electronic states (234 atoms): 86 s on one H200.", "r²SCAN+rVV10 force constants by finite differences in our DFT code, 4 runs (230 to 234 atoms): 1,935 to 3,460 s each on 16 vCPUs (AMD EPYC, Intel Xeon).", "r²SCAN+rVV10 force constants by finite differences in our DFT code (4 atoms): 36 s on 8 vCPUs (AMD EPYC)."]}